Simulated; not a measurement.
{"formula": "Ba3Al4O9", "space_group": "P-1", "property": "surface energy and band edges", "of": {"face": "(1 0 0)", "termination": "BaO, with Ba at 0.85 Å beneath it as cut"}, "method": {"name": "r²SCAN on a slab, with HSE06 for the band edges that are marked so", "program": "dft", "known_error": "In our tests on ten faces, ionisation energies were on average 0.4 eV off in HSE06 and 0.8 in r²SCAN, and up to 1.1 and 1.7 too low (MgO), and seven faces' affinities 0.3 and 0.4 eV off on average, and up to 0.9 and 1.2; the surface energy is untested."}, "notes": ["The band edges are the crystal's own, and leave out the face's states in the gap.", "The cut breaks 12.6 Ba–O (2.48 to 2.96 Å) bonds per nm², for the two new faces together.", "The slab is bare and stoichiometric. A learned potential (PET-OMat) chose its cut and starting positions, from which r²SCAN relaxed it, with its middle held. A reconstruction may have been missed.", "The remaining notes are on the crystal's structure and ground state.", "The gap in r²SCAN is typically 20 to 30% too narrow, by our tests."], "caution": "Some of these results are doubtful; see the notes after them.", "structure": {"cell": {"a": 6.934, "b": 8.154, "c": 9.764, "alpha": 85.05, "beta": 73.61, "gamma": 73.7}, "sites": [["Ba", "2i", 0.0485, 0.0545, 0.1945], ["Ba", "2i", 0.1764, 0.5607, 0.1523], ["Ba", "2i", 0.3032, 0.2176, 0.4627], ["Al", "2i", 0.2607, 0.7221, 0.433], ["Al", "2i", 0.3338, 0.5581, 0.7323], ["Al", "2i", 0.414, 0.1848, 0.8057], ["Al", "2i", 0.4339, 0.8225, 0.9112], ["O", "2i", 0.0386, 0.7902, 0.371], ["O", "2i", 0.2044, 0.6995, 0.6196], ["O", "2i", 0.2317, 0.382, 0.7913], ["O", "2i", 0.2809, 0.0292, 0.8796], ["O", "2i", 0.2953, 0.6813, 0.8825], ["O", "2i", 0.3101, 0.2308, 0.1939], ["O", "2i", 0.3985, 0.5183, 0.3546], ["O", "2i", 0.4162, 0.7982, 0.0947], ["O", "2i", 0.4236, 0.8656, 0.3731]], "relaxed_in": "r²SCAN", "starting_structure": "a guess, made by putting other elements into another crystal's structure, and relaxing or resizing it with learned potentials", "slab": {"atoms": 96, "thickness_A": 19.2, "surface_cell": {"a": 8.15, "b": 9.76, "gamma": 85.0}}}, "values": {"surface_energy_J_per_m2": 0.73, "ionisation_energy_eV": 4.92, "electron_affinity_eV": 0.5, "ionisation_energy_hse06_eV": 5.64, "electron_affinity_hse06_eV": 0.22, "gap_at_face_eV": 3.73, "filled_surface_states_above_valence_top_eV": 0.23, "empty_surface_states_below_conduction_bottom_eV": 0.46, "tensile_surface_stress_averaged_over_directions_N_per_m": 0.4, "outer_atoms_move_out_from_slab_middle_A": {"Ba": -0.34, "O": -0.08}}, "ground_state": {"method": "r²SCAN", "program": "dft", "energy_above_hull_meV_per_atom": 0, "magnetic_order": "none"}, "notes_on_the_results": {"notes": ["The lowest of the face's empty states lies only 0.96 eV under the vacuum level, and so may reach well outside the face.", "The surface stress isn't converged with thickness: a thinner slab gives 0.2 N/m."]}, "run_times": {"this_property": ["The learned potential PET-OMat, first guess at the structure, which DFT may not use (32 atoms): 13 s on 4 vCPUs (AMD EPYC).", "The learned potential PET-OMat, screening and relaxations of candidate slabs, 3 runs (at most 128 atoms): from 3.0 min (1 face) to 27 min (15 faces) on 16 vCPUs (AMD EPYC), summing to 34 min.", "r²SCAN relaxation in a fixed cell, 6 runs (cell with vacuum): from 25 s (64 atoms, 6 k-points, 7 steps) to 79 s (96 atoms, 6 k-points, 8 steps) on 16 vCPUs (AMD EPYC), summing to 4.3 min.", "r²SCAN single point, 13 runs: from 6 s (32 atoms, 3×3×3 k-mesh) to 53 s (96 atoms, 9 k-points, cell with vacuum) on 16 vCPUs (AMD EPYC), summing to 5.3 min.", "r²SCAN single point with band energies, 4 runs: from 7 s (32 atoms, 18 k-points, bands at 1 k-point) to 2.4 min (96 atoms, 9 k-points, bands at 17 k-points, cell with vacuum) on 16 vCPUs (AMD EPYC), summing to 4.6 min.", "r²SCAN single point with band energies (32 atoms, 12 k-points, bands at 1 k-point): 16 s on 4 vCPUs (AMD EPYC).", "HSE06 single point with band energies (32 atoms, 12 k-points, bands at 1 k-point): 20 s on 16 vCPUs (AMD EPYC).", "HSE06 single point, 3 runs (64 atoms, 4 k-points, cell with vacuum): 17 to 52 min each on 16 vCPUs (AMD EPYC), summing to 88 min.", "Together these used 37 vCPU-hours.", "These runs were for 3 cuts of its faces together."]}}